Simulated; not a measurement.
{"formula": "Y10IrAl3", "space_group": "P6_3/mmc", "property": "vacancy", "of": {"defect": "Ir vacancy", "charge": 0}, "method": {"name": "r²SCAN supercell, relaxed in a fixed cell", "program": "dft", "known_error": "In 25 pure metals the vacancy's energy was 0.3 eV from the measured one on average and up to 1.1 eV off; no alloy or metallic compound was checked, and of magnetic compounds only two oxides, whose O vacancies were 0.3 and 0.9 eV too high."}, "notes": ["It is in a supercell of 56 atoms that repeats every 9.6 Å.", "In the compound the chemical potential of Ir is at most its element's, and wherever it is lower, the vacancy costs less by as much.", "The values leave out spin–orbit coupling."], "caution": "Some of these results are doubtful; see the notes after them.", "structure": {"cell": {"a": 9.643, "c": 9.621}, "sites": [["Y", "2a", 0, 0, 0], ["Y", "6h", 0.541, 0.082, 0.25], ["Y", "12k", 0.2074, 0.4148, 0.0597], ["Ir", "2c", "1/3", "2/3", 0.25], ["Al", "6h", 0.8871, 0.7742, 0.25]], "relaxed_in": "r²SCAN", "starting_structure": "a calculated one from the Materials Cloud three-dimensional crystals database, as copied in the data set Massive Atomic Diversity"}, "values": {"formation_energy_with_its_atom_put_in_its_element_eV": 3.21, "the_same_with_no_atom_moved_eV": 3.37, "element_as": "fcc Ir (space group Fm-3m)", "change_of_net_moment_muB": null}, "ground_state": {"method": "r²SCAN", "program": "dft", "energy_above_hull_meV_per_atom": 8, "magnetic_order": "none"}, "notes_on_the_results": {"notes": ["Relaxing moves the nearest atoms: 6 Y by 0.03 Å inwards.", "A learned potential (PET-OMat) gave DFT its first guess, and found no other low minimum by pushing the atoms around this vacancy.", "It came out with a moment of 5.1 μB, which isn't settled, since r²SCAN gives false moments to some non-magnetic metals."]}, "run_times": {"this_property": ["The learned potential PET-OMat, relaxations of a supercell with a vacancy (55 atoms, 1 defect position): 31 s on 16 vCPUs (AMD EPYC).", "r²SCAN relaxation in a fixed cell, 3 runs (18 k-points): from 39 s (56 atoms, 5 steps) to 2.1 min (55 atoms, spin-polarised, 4 steps) on 16 vCPUs, summing to 3.4 min.", "r²SCAN single point, 7 runs: from 27 s (28 atoms, 6×6×6 k-mesh) to 5.4 min (55 atoms, 108 k-points, spin-polarised) on 16 vCPUs (AMD EPYC), summing to 17 min.", "r²SCAN single point (28 atoms, 36 k-points): 29 s on 4 vCPUs (AMD EPYC).", "Together these used 5.6 vCPU-hours.", "Its runs, timed or not, include those on the perfect crystal, but not any shared ones behind its element's energy."]}}